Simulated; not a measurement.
{"material": "amorphous SiO₂/largely crystalline HfO₂ with an oxide layer of 50% La and 50% Lu, at 3.6×10¹⁴ cations/cm²", "family": "thinner and thicker dipole layers between amorphous silica and largely crystalline hafnia", "design": {"dopant": "Lu", "codopant": "La", "share": 50, "cations": 4}, "added_cations_1e14_per_cm2": {"La": 1.81, "Lu": 1.81}, "method": "Learned potentials made this structure. NEP89 quenched the two films, and PET-MAD relaxed them, and then, with every mass set to 25 u, melted the middle of the stack at 5000 K, held it at 3200 K for 4.5 ps, cooled it to 1400 K in 9 ps and then to 100 K, and relaxed it. r²SCAN at 500 eV (PAW, Γ point, dipole correction) then relaxed it for up to 12 steps, towards 0.12 eV/Å. Atoms tagged 0 stayed where the potentials put them, and those tagged 2 moved as one body. The undoped stacks' and crystalline oxides' values were calculated beforehand in the DFT code, with the same PAW files. A threshold shift is the vacuum step of a blank, which is the same stack with a layer of HfO₂, less this stack's. The blank's layer has as many cations as this one. What HSE06 adds to the blank is taken from a blank with eight. No cell was tested for whether bonds still join the silica to the hafnia.", "check_against_measurements": "At this dose the method failed its check. With La, Al and Y, mean shifts from the blank were 0.165 V off, where predicting no shift gives 0.166, though the three came out in the measured order. From the stack with no layer, which wasn't the check's zero, they were 0.05 V off. The measured values were interpolated or scaled from other doses, and the other elements and quantities are unchecked at this one. Measured with La alone, in other stacks: −55 mV for each 10¹⁴/cm² (Suarez-Segovia et al., IEEE Electron Device Letters), and −0.35 V from a cap of unknown dose (Sato et al., VLSI Symposium 2008). No measured shift was compared for Lu.", "limits": "There is no silicon channel, gate metal or fixed charge, and the layer was put at the interface by hand. The potentials have no explicit long-range electrostatics. PET-MAD's energies favour large dipoles more than r²SCAN's do, so it probably exaggerates differences between layers. The slab's free faces can set its gap. The melt's height is fixed by an assumed volume for each oxide, which the added thickness mostly repeats.", "note": "This is one small glass. Its step scatters from glass to glass by 0.6 to 1.2 V, depending on the layer, so only the mean of many is a prediction. A state's shares are as the DFT code divides it among the atoms, and another division would give other shares.", "zero_of_the_shifts": "The blank only adds HfO₂ to HfO₂, which should shift nothing, yet its vacuum step lies 0.21 ± 0.05 V from that of the stack with no layer, for an unknown cause. So the zero of these shifts is unsure by about that much, and those from the blank were mostly more negative than the measured ones.", "threshold_shift_of_all_cells_V": {"mean": -0.319, "standard_error": 0.07, "cells": 128, "mean_from_the_stack_with_no_layer": -0.106}, "r2SCAN": {"vacuum_step_hafnia_less_silica_eV": -1.469, "slab_gap_eV": 4.105, "highest_filled_state_shares": {"O": 0.91, "Si": 0.03, "Hf": 0.0, "La": 0.0, "Lu": 0.05}, "lowest_empty_state_shares": {"O": 0.44, "Si": 0.02, "Hf": 0.51, "La": 0.03, "Lu": 0.01}, "threshold_shift_V": 0.198, "largest_force_left_eV_per_angstrom": 0.159, "dopants": {"La": {"effective_coordination_number": 5.59, "oxygen_bond_angstrom": 2.401, "share_of_its_oxygens_on_Si": 0.45, "share_of_its_oxygens_on_Hf": 0.82}, "Lu": {"effective_coordination_number": 4.04, "oxygen_bond_angstrom": 2.151, "share_of_its_oxygens_on_Si": 0.89, "share_of_its_oxygens_on_Hf": 0.67}}, "Si_O_Si_bridges": 37, "oxygens_on_one_Si": 22, "O_O_bonds": 0}, "structure_from_the_learned_potentials": {"cell_angstrom": [10.5, 10.5, 28.0], "elements": "O Si O O O Si Si Si Si O O Si O O O O Si O O O O O O Si O Si O O O O O Si O O O O Si O O Si O O Si O Si Si O O O Si Si Si Si O Si Si O Si O O O Si Si O O O O O O O O O O Hf O O O Hf Hf Hf O O O Hf O O O O Hf Hf Hf Hf O Hf Hf O O O O O Hf Hf O O O Hf Hf Hf O O O O O O O Hf O O O O O O O Hf O O Hf Hf Hf O O Hf O O O O Hf O O O O O O Hf La Lu O Lu O La O O O O", "tags": "1001110111111100000110001101011101111010101110000101000111010000011100012222111221212111111121221122212122212222111211122112121221112211221122121111111111", "positions_angstrom": [[7.0, 0.352, 11.483], [4.524, 10.298, 5.86], [1.972, 4.996, 6.406], [2.929, 10.401, 9.63], [4.599, 4.274, 10.746], [6.307, 6.0, 15.488], [3.104, 3.962, 6.977], [8.964, 5.582, 11.387], [5.696, 9.858, 11.389], [9.859, 9.222, 13.239], [3.639, 0.374, 14.538], [0.604, 8.297, 13.89], [3.226, 8.571, 11.419], [7.396, 2.501, 9.951], [4.598, 0.019, 7.498], [3.506, 0.895, 5.197], [0.924, 6.164, 6.872], [7.426, 4.479, 6.254], [9.435, 8.549, 8.57], [10.018, 4.355, 11.575], [7.495, 4.977, 10.803], [1.912, 10.171, 6.802], [0.801, 6.593, 8.441], [9.848, 1.529, 6.205], [8.614, 6.272, 12.776], [2.874, 7.079, 11.9], [3.828, 8.836, 5.636], [9.295, 1.655, 11.67], [4.62, 3.964, 6.31], [8.814, 1.453, 14.308], [7.446, 7.243, 18.229], [10.474, 7.62, 9.405], [3.237, 8.404, 8.155], [1.007, 4.824, 13.672], [2.059, 3.83, 11.08], [1.52, 9.351, 14.705], [2.116, 9.614, 10.798], [7.57, 10.186, 7.454], [8.637, 4.002, 14.825], [2.565, 8.672, 6.681], [0.916, 8.656, 10.222], [9.697, 3.078, 6.611], [7.718, 2.676, 14.409], [6.237, 8.628, 12.312], [2.496, 10.4, 15.536], [2.15, 1.126, 6.08], [9.974, 0.565, 7.518], [9.91, 5.659, 6.488], [6.497, 2.114, 6.841], [3.169, 4.694, 10.121], [7.138, 0.727, 6.27], [8.055, 1.254, 10.736], [8.919, 4.444, 6.96], [8.658, 4.427, 8.578], [4.135, 9.626, 8.783], [7.358, 4.032, 9.457], [5.378, 9.38, 9.802], [0.907, 3.891, 12.28], [6.092, 4.233, 8.456], [1.55, 7.385, 12.898], [2.488, 2.455, 6.976], [8.942, 10.105, 8.336], [6.124, 3.7, 6.912], [1.508, 7.546, 6.198], [8.492, 1.073, 5.425], [2.674, 6.206, 10.526], [8.801, 0.229, 9.76], [9.581, 6.703, 10.399], [3.309, 4.565, 8.442], [6.03, 0.002, 5.324], [0.724, 1.404, 5.348], [1.04, 2.417, 12.988], [3.597, 2.725, 20.985], [5.347, 3.842, 21.266], [0.1, 5.252, 20.784], [5.34, 5.213, 22.735], [1.812, 3.896, 19.059], [7.47, 0.264, 18.664], [6.99, 5.449, 18.718], [7.1, 1.259, 22.376], [7.098, 0.002, 20.794], [0.739, 4.196, 16.588], [1.846, 10.462, 22.748], [5.555, 4.258, 12.516], [7.094, 7.976, 20.976], [3.902, 1.746, 17.513], [1.899, 9.315, 19.221], [4.82, 6.629, 15.747], [3.524, 5.43, 18.675], [2.071, 2.669, 17.281], [0.23, 5.189, 18.513], [10.251, 0.839, 13.082], [3.585, 5.253, 20.784], [10.074, 5.216, 15.223], [8.851, 3.84, 21.269], [8.844, 5.215, 22.736], [1.604, 1.242, 15.9], [5.264, 9.729, 19.04], [8.852, 10.463, 22.746], [5.348, 10.463, 22.749], [5.345, 9.093, 21.276], [5.497, 2.98, 17.125], [3.594, 0.001, 20.792], [7.394, 7.265, 15.43], [0.1, 2.726, 20.987], [3.591, 6.504, 22.37], [1.848, 3.843, 21.272], [0.122, 10.366, 18.635], [0.099, 0.003, 20.788], [0.093, 7.977, 20.98], [5.351, 2.406, 22.795], [1.84, 7.656, 22.799], [8.802, 4.501, 19.079], [1.817, 6.396, 18.371], [5.33, 4.116, 19.048], [3.599, 1.256, 22.376], [7.408, 9.646, 16.963], [6.478, 1.873, 18.3], [8.935, 9.155, 19.143], [1.85, 2.405, 22.803], [5.345, 7.653, 22.798], [4.998, 6.678, 18.604], [6.561, 4.928, 16.721], [7.092, 6.506, 22.365], [9.656, 6.169, 17.041], [7.09, 5.252, 20.78], [3.373, 0.092, 18.718], [8.845, 9.094, 21.272], [0.099, 1.254, 22.376], [4.541, 0.373, 11.824], [10.404, 9.289, 17.009], [8.832, 8.138, 17.095], [7.101, 2.726, 20.982], [8.841, 7.655, 22.796], [3.925, 6.242, 12.784], [1.651, 1.29, 18.646], [1.843, 9.094, 21.273], [3.593, 7.976, 20.985], [3.584, 4.206, 16.918], [4.037, 3.456, 13.489], [1.844, 5.214, 22.746], [8.849, 2.406, 22.802], [9.173, 1.209, 18.5], [0.093, 6.507, 22.369], [5.37, 8.44, 17.105], [7.886, 8.062, 13.4], [6.168, 5.363, 14.038], [3.228, 1.462, 12.861], [1.538, 0.102, 11.953], [3.179, 5.299, 14.709], [3.198, 9.683, 16.848], [10.274, 7.251, 14.814], [6.971, 2.952, 12.969], [6.538, 2.461, 15.509]]}, "structure_after_r2SCAN": {"cell_angstrom": [10.5, 10.5, 28.0], "elements": "O Si O O O Si Si Si Si O O Si O O O O Si O O O O O O Si O Si O O O O O Si O O O O Si O O Si O O Si O Si Si O O O Si Si Si Si O Si Si O Si O O O Si Si O O O O O O O O O O Hf O O O Hf Hf Hf O O O Hf O O O O Hf Hf Hf Hf O Hf Hf O O O O O Hf Hf O O O Hf Hf Hf O O O O O O O Hf O O O O O O O Hf O O Hf Hf Hf O O Hf O O O O Hf O O O O O O Hf La Lu O Lu O La O O O O", "tags": "1001110111111100000110001101011101111010101110000101000111010000011100012222111221212111111121221122212122212222111211122112121221112211221122121111111111", "positions_angstrom": [[6.996, 0.341, 11.493], [4.524, 10.298, 5.86], [1.972, 4.996, 6.406], [2.93, 10.451, 9.565], [4.57, 4.251, 10.729], [6.203, 6.198, 15.187], [3.104, 3.962, 6.977], [9.02, 5.531, 11.338], [5.667, 9.899, 11.339], [9.741, 9.129, 13.037], [3.407, 0.673, 14.357], [0.563, 8.358, 13.696], [3.267, 8.591, 11.263], [7.428, 2.525, 9.989], [4.598, 0.019, 7.498], [3.506, 0.895, 5.197], [0.924, 6.164, 6.872], [7.426, 4.479, 6.254], [9.435, 8.549, 8.57], [10.0, 4.241, 11.314], [7.51, 5.049, 10.782], [1.912, 10.171, 6.802], [0.801, 6.593, 8.441], [9.848, 1.529, 6.205], [8.895, 6.134, 12.832], [2.912, 7.118, 11.77], [3.828, 8.836, 5.636], [9.299, 1.586, 11.722], [4.62, 3.964, 6.31], [8.63, 1.391, 14.242], [7.122, 7.402, 18.025], [10.478, 7.631, 9.396], [3.237, 8.404, 8.155], [0.841, 4.846, 13.445], [2.069, 3.748, 11.029], [1.259, 9.662, 14.395], [2.118, 9.66, 10.727], [7.57, 10.186, 7.454], [8.502, 3.936, 14.712], [2.565, 8.672, 6.681], [0.932, 8.667, 10.183], [9.697, 3.078, 6.611], [7.559, 2.645, 14.317], [6.115, 8.601, 12.209], [2.251, 10.644, 15.298], [2.15, 1.126, 6.08], [9.974, 0.565, 7.518], [9.91, 5.659, 6.488], [6.497, 2.114, 6.841], [3.149, 4.669, 10.089], [7.138, 0.727, 6.27], [8.066, 1.252, 10.76], [8.919, 4.444, 6.96], [8.658, 4.427, 8.578], [4.135, 9.626, 8.783], [7.361, 4.043, 9.466], [5.4, 9.411, 9.761], [0.83, 3.832, 12.146], [6.092, 4.233, 8.456], [1.64, 7.47, 12.809], [2.488, 2.455, 6.976], [8.942, 10.105, 8.336], [6.124, 3.7, 6.912], [1.508, 7.546, 6.198], [8.492, 1.073, 5.425], [2.621, 6.172, 10.474], [8.777, 0.234, 9.754], [9.591, 6.744, 10.433], [3.309, 4.565, 8.442], [6.03, 0.002, 5.324], [0.724, 1.404, 5.348], [0.966, 2.41, 12.919], [3.3, 2.914, 20.695], [5.05, 4.03, 20.976], [-0.197, 5.441, 20.494], [5.043, 5.401, 22.445], [1.523, 4.064, 18.777], [7.158, 0.466, 18.395], [6.748, 5.577, 18.41], [6.803, 1.448, 22.086], [6.8, 0.191, 20.504], [0.49, 4.38, 16.309], [1.549, 10.651, 22.458], [5.424, 4.435, 12.521], [6.797, 8.165, 20.687], [3.586, 1.908, 17.2], [1.594, 9.51, 18.924], [4.705, 6.793, 15.346], [3.221, 5.609, 18.412], [1.783, 2.86, 17.017], [-0.063, 5.355, 18.196], [10.218, 0.802, 13.195], [3.288, 5.441, 20.494], [9.802, 5.343, 14.912], [8.554, 4.029, 20.979], [8.547, 5.404, 22.446], [1.256, 1.403, 15.666], [4.955, 9.866, 18.759], [8.555, 10.652, 22.456], [5.05, 10.652, 22.459], [5.048, 9.282, 20.986], [5.195, 3.124, 16.86], [3.297, 0.19, 20.502], [7.301, 7.476, 15.266], [-0.198, 2.914, 20.697], [3.294, 6.692, 22.08], [1.55, 4.032, 20.983], [-0.17, 10.586, 18.332], [-0.198, 0.192, 20.498], [-0.204, 8.166, 20.69], [5.054, 2.594, 22.505], [1.542, 7.845, 22.509], [8.518, 4.632, 18.81], [1.507, 6.566, 18.1], [5.051, 4.32, 18.752], [3.301, 1.445, 22.086], [7.121, 9.821, 16.725], [6.06, 2.017, 18.128], [8.663, 9.331, 18.861], [1.553, 2.594, 22.513], [5.048, 7.842, 22.508], [4.636, 6.869, 18.203], [6.346, 5.075, 16.387], [6.795, 6.695, 22.075], [9.313, 6.306, 16.771], [6.793, 5.44, 20.49], [3.086, 0.264, 18.438], [8.548, 9.282, 20.982], [-0.198, 1.443, 22.086], [4.519, 0.412, 11.777], [10.089, 9.508, 16.701], [8.542, 8.327, 16.935], [6.804, 2.915, 20.692], [8.544, 7.844, 22.506], [3.944, 6.263, 12.656], [1.364, 1.48, 18.38], [1.546, 9.282, 20.983], [3.296, 8.165, 20.696], [3.305, 4.396, 16.659], [3.941, 3.696, 13.572], [1.547, 5.402, 22.456], [8.551, 2.595, 22.512], [8.85, 1.403, 18.222], [-0.204, 6.696, 22.079], [5.104, 8.624, 16.786], [7.786, 7.948, 13.164], [6.422, 5.768, 13.663], [3.173, 1.673, 12.595], [1.545, 0.152, 11.856], [2.808, 5.581, 14.59], [2.917, 9.842, 16.566], [10.545, 7.265, 14.743], [6.775, 3.022, 12.922], [6.368, 2.46, 15.413]]}, "run_times": ["melt and quench of 2 cells with the learned potential PET-MAD, 64 runs (154 atoms): 2,233 to 4,545 s each on 4 vCPUs (AMD EPYC, Intel Xeon).", "r²SCAN relaxation, 128 runs (154 atoms): 103 to 852 s each on 16 vCPUs (AMD EPYC, Intel Xeon).", "HSE06 single point, 4 runs (154 atoms): 422 to 694 s each on 16 vCPUs (AMD EPYC)."]}